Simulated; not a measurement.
{"material": "amorphous Si₄₅La₃₆Ta₁₉ oxide", "family": "silicate, aluminate and oxynitride glasses", "design": {"Al": 0, "Mg": 0, "Sr": 0, "La": 36, "Y": 0, "Sc": 0, "Ta": 19, "Ti": 0, "nitrogen": 0}, "nominal_atomic_percent": {"Si": 15.44, "La": 12.35, "Ta": 6.52, "O": 65.69}, "method": "A learned potential (a NEP fitted to r²SCAN) cooled 16 melts of about 402 atoms from 3631 K at 7 K/ps in LAMMPS. Anions were kept from pairing in the melts, and any percentage of N in the name is of the anions. The densities and neighbours are the potential's, at 300 K, over the 16 that stayed amorphous. The mean coordination counts the anions around a cation, which lie within 3.2 Å of La, 2.1 Å of Si and 2.6 Å of Ta. The neighbours are counted in the same way. The rest are means over small cells, which the potential quenched faster. r²SCAN in the DFT code relaxed the atoms without spin, in a cell whose volume the potential had set, and HSE06 was run on the result. A gap lies between a cell's highest filled and lowest empty levels at Γ, so tail and defect states count. The formation energy is from the elements' crystals and O₂ and N₂ molecules, with no correction. The quench is many orders of magnitude faster than any real melt's, and the glass has no hydrogen or pores, so a deposited film may be denser or lighter. This composition may crystallise or unmix when it is really melted.", "check_against_measurements": {"summary": "This method's density was compared with 56 measurements on bulk silicate, aluminate and oxynitride glasses, of which 23 were new after the potential's last refit. It was 4% low on average and 11% low at worst, in the only glass with Ta, and a change between two glasses was off by 3.7% (root mean square). Only one glass had Ti, and every one with nitrogen also had Mg, Sr, Sc, Y or La. The number density is the same quantity over the known mean mass, so it has the same errors. No deposited film was compared, and nor was any gap, formation energy or coordination number.", "properties": {"density": {"bar": "met", "least_change_taken_as_resolved": "8%"}, "number density": {"bar": "met", "least_change_taken_as_resolved": "8%"}}}, "density_g_per_cm3": {"mean": 4.938, "standard_error": 0.013}, "atoms_per_nm3": {"mean": 67.885, "standard_error": 0.18}, "mean_coordination": {"mean": 5.521, "standard_error": 0.015}, "formation_energy_ev_per_atom": {"mean": -3.237, "standard_error": 0.012}, "r2scan_gap_ev": {"mean": 4.279, "standard_error": 0.042}, "hse06_gap_ev": {"mean": 5.49, "standard_error": 0.056}, "each_glass_density_g_per_cm3": [4.877, 4.968, 4.938, 4.951, 4.941, 4.933, 4.859, 4.961, 5.055, 4.913, 4.982, 4.925, 4.902, 4.961, 4.85, 4.997], "neighbours": {"La": {"O": {"number": 7.322, "distance_angstrom": 2.575}}, "Si": {"O": {"number": 4.006, "distance_angstrom": 1.634}}, "Ta": {"O": {"number": 5.69, "distance_angstrom": 1.997}}}, "small_cells": {"asked": 6, "relaxed": 6, "with_hse06": 6, "whose_relaxation_ended_early": 0, "with_crystalline_order": 0}, "run_times": ["a learned potential's quench at 7 K/ps in LAMMPS, 4 melts to a run, 4 runs (402 to 403 atoms): 3,059 to 3,662 s each on 4 vCPUs (AMD EPYC, Intel Xeon).", "a learned potential's quench of 6 small cells in LAMMPS (76 atoms): 213 s on 4 vCPUs (AMD EPYC).", "r²SCAN relaxation, 6 runs (76 to 82 atoms): 70 to 160 s each on 16 vCPUs (AMD EPYC, Intel Xeon).", "r²SCAN single point, 6 runs (76 to 82 atoms): 7 to 13 s each on 16 vCPUs (AMD EPYC, Intel Xeon).", "HSE06 single point, 6 runs (76 to 82 atoms): 18 to 78 s each on 16 vCPUs (AMD EPYC, Intel Xeon)."]}